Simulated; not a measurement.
{"formula": "NaSi3BO8", "space_group": "P-1", "property": "electric field gradients and quadrupole couplings", "method": {"name": "r²SCAN", "program": "dft", "known_error": "In our tests on 74 crystals, 83 quadrupole couplings of various elements lay typically 10% from the measured ones, and within 25% four times in five, though small ones can be far off."}, "notes": ["The gradients are for atoms at rest. Vzz is the tensor's principal value of largest size. A coupling is the size of eQVzz/h, for the isotope's tabulated quadrupole moment Q (Stone, IAEA, INDC(NDS)-0833, 2021). A site's number counts its element's sites in the structure's order.", "The remaining notes are on the crystal's structure and ground state.", "The gap in r²SCAN is typically 20 to 30% too narrow, by our tests."], "caution": "Some of these results are doubtful; see the notes after them.", "structure": {"cell": {"a": 6.818, "b": 7.194, "c": 7.441, "alpha": 115.37, "beta": 100.68, "gamma": 107.03}, "sites": [["Na", "2i", 0.1322, 0.2629, 0.2483], ["Si", "2i", 0.2096, 0.8161, 0.1964], ["Si", "2i", 0.3192, 0.8028, 0.6009], ["Si", "2i", 0.3541, 0.5471, 0.8192], ["B", "2i", 0.2216, 0.173, 0.8523], ["O", "2i", 0.0035, 0.143, 0.8722], ["O", "2i", 0.2035, 0.7085, 0.3491], ["O", "2i", 0.2119, 0.9427, 0.7492], ["O", "2i", 0.2349, 0.6506, 0.982], ["O", "2i", 0.2721, 0.2801, 0.7303], ["O", "2i", 0.2748, 0.571, 0.6101], ["O", "2i", 0.3827, 0.3103, 0.0735], ["O", "2i", 0.4181, 0.0619, 0.3256]], "relaxed_in": "r²SCAN", "starting_structure": "a measured one from the Crystallography Open Database"}, "values": {"sites": {"Na": {"Vzz_1e21_V_per_m2": 1.18, "asymmetry": 0.63, "isotope": "23Na", "quadrupole_coupling_size_MHz": 2.96, "highest_NQR_line_MHz": 1.58}, "Si1": {"Vzz_1e21_V_per_m2": -1.44, "asymmetry": 0.95}, "Si2": {"Vzz_1e21_V_per_m2": -1.54, "asymmetry": 0.38}, "Si3": {"Vzz_1e21_V_per_m2": -2.5, "asymmetry": 0.61}, "B": {"Vzz_1e21_V_per_m2": -0.27, "asymmetry": 0.46, "Vzz_axis": "at 15° to its shortest bond (to O)", "isotope": "11B", "quadrupole_coupling_size_MHz": 0.264, "highest_NQR_line_MHz": 0.136}, "O1": {"Vzz_1e21_V_per_m2": 9.7, "asymmetry": 0.34, "isotope": "17O", "quadrupole_coupling_size_MHz": 6.0, "highest_NQR_line_MHz": 1.76}, "O2": {"Vzz_1e21_V_per_m2": 8.54, "asymmetry": 0.36, "isotope": "17O", "quadrupole_coupling_size_MHz": 5.29, "highest_NQR_line_MHz": 1.55}, "O3": {"Vzz_1e21_V_per_m2": 9.57, "asymmetry": 0.34, "isotope": "17O", "quadrupole_coupling_size_MHz": 5.92, "highest_NQR_line_MHz": 1.74}, "O4": {"Vzz_1e21_V_per_m2": 9.56, "asymmetry": 0.03, "isotope": "17O", "quadrupole_coupling_size_MHz": 5.92, "highest_NQR_line_MHz": 1.77}, "O5": {"Vzz_1e21_V_per_m2": 9.22, "asymmetry": 0.43, "isotope": "17O", "quadrupole_coupling_size_MHz": 5.7, "highest_NQR_line_MHz": 1.65}, "O6": {"Vzz_1e21_V_per_m2": 7.69, "asymmetry": 0.53, "isotope": "17O", "quadrupole_coupling_size_MHz": 4.76, "highest_NQR_line_MHz": 1.36}, "O7": {"Vzz_1e21_V_per_m2": 9.49, "asymmetry": 0.39, "isotope": "17O", "quadrupole_coupling_size_MHz": 5.87, "highest_NQR_line_MHz": 1.71}, "O8": {"Vzz_1e21_V_per_m2": 8.8, "asymmetry": 0.26, "isotope": "17O", "quadrupole_coupling_size_MHz": 5.44, "highest_NQR_line_MHz": 1.61}}}, "ground_state": {"method": "r²SCAN", "program": "dft", "energy_above_hull_meV_per_atom": 0, "magnetic_order": "none"}, "notes_on_the_results": {"notes": ["By Löwdin's projections, B's p orbital along the axis of Vzz holds 0.59 electrons, and the two across it 0.58 each on average. These counts move charge from anions to cations, so they compare only between sites with like neighbours, and to about 0.03 electron. In our tests an imbalance of under 0.2 electron followed the gradient poorly.", "Where the asymmetry is near 1, Vzz's sign and axis say little."]}, "run_times": {"this_property": ["r²SCAN single point with electric field gradients (26 atoms, 150 k-points): 12 s on 16 vCPUs (AMD EPYC).", "r²SCAN single point (26 atoms, 150 k-points): 17 s on 16 vCPUs (AMD EPYC).", "Together these used 7.7 vCPU-minutes."]}}